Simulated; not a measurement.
{"formula": "C12H11Br2HgN9O", "space_group": "P-1", "property": "Bader charges", "method": {"name": "r²SCAN+rVV10, with Bader's analysis of the density", "program": "our DFT code", "known_error": "In our tests on over 100 crystals, our DFT code's and VASP's mean charges of an element differed by 0.01 e in the median, and by about 0.3 e at most, in perchlorates, where our DFT code's match a calculation with all the electrons."}, "notes": ["Sites are numbered by element in the order of the structure's list, and are given only where an element's atoms differ by 0.05 e or more.", "A Bader charge is not an oxidation state: in a salt it's usually smaller, and in an alloy it also counts how the atoms share the space.", "Our own script averages the atoms' charges, and gives any maximum of the density on a bond between two like atoms of a non-metal or metalloid to those atoms.", "The values leave out spin–orbit coupling.", "The remaining notes are on the crystal's structure and ground state.", "In a crystal of molecules, the gap in r²SCAN+rVV10 was typically 35 to 45% narrower than by G₀W₀ in our tests."], "structure": {"cell": {"a": 7.749, "b": 10.323, "c": 11.181, "alpha": 74.91, "beta": 89.69, "gamma": 79.29}, "sites": [["Hg", "2i", 0.2107, 0.472, 0.1538], ["C", "2i", 0.1064, 0.3235, 0.4567], ["C", "2i", 0.1463, 0.0952, 0.8207], ["C", "2i", 0.2068, 0.5789, 0.5324], ["C", "2i", 0.2009, 0.8164, 0.6989], ["C", "2i", 0.2185, 0.0033, 0.9278], ["C", "2i", 0.2348, 0.4506, 0.7261], ["C", "2i", 0.2645, 0.1747, 0.6148], ["C", "2i", 0.3031, 0.8437, 0.5989], ["C", "2i", 0.3139, 0.7217, 0.7941], ["C", "2i", 0.3275, 0.4882, 0.6171], ["C", "2i", 0.3873, 0.2407, 0.4351], ["C", "2i", 0.3946, 0.9568, 0.9014], ["O", "2i", 0.2417, 0.0483, 0.3218], ["N", "2i", 0.0516, 0.5912, 0.5914], ["N", "2i", 0.0684, 0.5126, 0.7105], ["N", "2i", 0.1068, 0.2491, 0.5726], ["N", "2i", 0.2407, 0.3257, 0.3825], ["N", "2i", 0.2775, 0.1008, 0.7376], ["N", "2i", 0.4095, 0.1648, 0.5514], ["N", "2i", 0.4308, 0.0161, 0.7873], ["N", "2i", 0.4676, 0.7672, 0.6366], ["N", "2i", 0.4747, 0.6916, 0.7566], ["H", "2i", 0.0172, 0.1573, 0.7951], ["H", "2i", 0.0644, 0.8605, 0.7032], ["H", "2i", 0.156, 0.973, 1.0141], ["H", "2i", 0.2043, 0.1212, 0.2474], ["H", "2i", 0.2139, 0.6353, 0.4371], ["H", "2i", 0.2758, 0.9095, 0.5059], ["H", "2i", 0.2832, 0.382, 0.8149], ["H", "2i", 0.2834, 0.6757, 0.8882], ["H", "2i", 0.3584, 0.0072, 0.3012], ["H", "2i", 0.465, 0.4535, 0.6058], ["H", "2i", 0.4953, 0.8815, 0.9609], ["Br", "2i", 0.1285, 0.3028, 0.0505], ["Br", "2i", 0.3054, 0.6843, 0.1725]], "relaxed_in": "r²SCAN+rVV10", "starting_structure": "a measured one from the Crystallography Open Database"}, "values": {"mean_charges_e": {"Hg": 0.81, "C": 0.65, "O": -1.23, "N": -0.98, "H": 0.22, "Br": -0.45}, "charges_of_unlike_sites_e": {"C1": 1.69, "C2": 0.34, "C3": 0.34, "C4": 0.0, "C5": 0.01, "C6": 0.55, "C7": 1.69, "C8": 0.33, "C9": 0.55, "C10": 0.0, "C11": 1.71, "C12": 0.55, "N1": -0.94, "N2": -0.74, "N3": -1.26, "N4": -1.28, "N5": -0.95, "N6": -1.25, "N7": -0.74, "N8": -0.94, "N9": -0.74, "H1": 0.17, "H2": 0.12, "H3": 0.1, "H4": 0.57, "H5": 0.16, "H6": 0.2, "H7": 0.13, "H8": 0.11, "H9": 0.62, "H10": 0.1, "H11": 0.11}, "mean_basin_volumes_Å3": {"Hg": 23.6, "C": 9.1, "O": 21.3, "N": 13.0, "H": 5.5, "Br": 40.0}}, "ground_state": {"method": "r²SCAN+rVV10", "program": "our DFT code", "energy_above_hull_meV_per_atom": 267, "magnetic_order": "none"}, "notes_on_the_results": {"notes": ["The basins leave out 3% of the cell, where the density is under 0.001 electrons per bohr³.", "The remaining notes are on the crystal's structure and ground state.", "Its volume ends 6% smaller than in the measured structure from which it began. The calculation leaves out thermal and zero-point expansion."]}, "run_times": {"this_property": ["Our DFT code, r²SCAN+rVV10 single point with Bader charges (72 atoms, 60 k-points): 57 s on 16 vCPUs (Intel Xeon)."]}}